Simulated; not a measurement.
{"formula": "AlAsO3", "space_group": "R-3", "property": "large polarons", "method": {"name": "r²SCAN+rVV10, by Fröhlich's model and Feynman's solution of it, from the band masses, the Born charges and the vibrations at Γ, with the response to a field in r²SCAN", "program": "dft", "known_error": "In our tests on six simple semiconductors and halides, the electrons' coupling lay within 20% of the value that follows from measurements in five (listed by Devreese, arXiv:cond-mat/0004497) and was half of it in CuCl (whose measured phonon we took from memory), and holes, edges of d or f bands and compounds of Pb, Bi or Po weren't tested."}, "notes": ["Spin–orbit coupling is left out. Where an edge is made of the levels of As, other than s levels, it can change that carrier's mass severalfold, and the other values change with the mass.", "Masses are in electron masses, at the polar phonons' energy from each band edge, and α is the Fröhlich coupling. The model leaves out short-range forces, which can trap a carrier whatever its α.", "Here k is in the reciprocal vectors of the cell that is given.", "The remaining notes are on the crystal's structure and ground state.", "The gap in r²SCAN+rVV10 is typically 20 to 30% too narrow, by our tests."], "caution": "Some of these results are doubtful; see the notes after them.", "structure": {"cell": {"a": 4.748, "c": 18.953}, "sites": [["Al", "6c", 0, 0, 0.1668], ["As", "6c", 0, 0, 0.4013], ["O", "18f", 0.0004, 0.3375, 0.5548]], "relaxed_in": "r²SCAN+rVV10", "starting_structure": "a calculated one from the Alexandria database"}, "values": {"electron_frohlich_coupling": 2.29, "electron_polaron_binding_meV": 221, "electron_polaron_mass_m_e": 2.5, "hole_frohlich_coupling": 2.09, "hole_polaron_binding_meV": 201, "hole_polaron_mass_m_e": 2.1, "mean_longitudinal_polar_phonon_meV": 94}, "ground_state": {"method": "r²SCAN+rVV10", "program": "dft", "energy_above_hull_meV_per_atom": 1, "magnetic_order": "none"}, "notes_on_the_results": {"notes": ["ε∞ is 3.32 and ε₀ is 7.00, and 1/ε∞ − 1/ε₀, as a mean over directions, is 0.156. The longitudinal polar modes that screen most lie between 78 and 105 meV.", "Electrons, at a point near k = (0.31, 0.26, 0.46): the conductivity mass is 1.5, and α uses ⟨√m⟩² = 1.5. Summed over the polar modes, α is 2.29, and with a mean phonon of 94 meV the length √(ħ/2mω) is 5.3 Å. That is only a few atomic spacings, so the model's values are rough, and the carrier may well trap itself and hop. The polaron is bound by 221 meV, and its mass is 2.5. By direction and band, the masses run from about 0.85 to 2.9 or more, so one mass stands for them only roughly.", "Holes, at Γ: the conductivity mass is 1.4, and α uses ⟨√m⟩² = 1.2. Summed over the polar modes, α is 2.09, and with a mean phonon of 93 meV the length √(ħ/2mω) is 5.8 Å. That is only a few atomic spacings, so the model's values are rough, and the carrier may well trap itself and hop. The polaron is bound by 201 meV, and its mass is 2.1.", "Each band within 0.12 eV of an edge is calculated out to 0.4 Å⁻¹ from it, and interpolated smoothly between the calculated directions. The conductivity mass is from the carriers' mean squared speed in those bands, by Boltzmann's weights. Their kT is set to two fifths of the phonons' energy, so that a parabolic band's current would be carried at that energy.", "For the coupling and the range of masses, a band is taken as a parabola in each direction, which understates α and the polaron's mass where it flattens further out. Where it doesn't reach the phonons' energy, the parabola is fitted where it comes nearest to that, and is rough. In the coupling, a split-off band counts by its Boltzmann factor at 300 K, or is left out if it's over 0.04 eV away and flat in some direction. A polaron's mass is the conductivity mass times the factor that Feynman's whole solution gives for the ellipsoid that best fits its band."]}, "run_times": {"this_property": ["r²SCAN+rVV10 finite-difference Γ-point phonons with their ground state (10 atoms, 81 k-points): 20 s on 16 vCPUs (AMD EPYC).", "r²SCAN DFPT permittivity and Born charges with their ground state (10 atoms, 81 k-points, further k-points of its own for the field's response): 7 s on 4 vCPUs (AMD EPYC 9R45).", "r²SCAN+rVV10 single point with band energies (10 atoms, 81 k-points, bands at 393 k-points): 13 s on 16 vCPUs (AMD EPYC).", "r²SCAN+rVV10 single point with band energies, 2 runs (10 atoms, 81 k-points): 5 s (bands at 1 k-point) and 11 s (bands at 77 k-points) on 4 vCPUs (AMD EPYC).", "Together these used 10 vCPU-minutes."]}}